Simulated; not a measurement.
{"formula": "TiHg", "space_group": "P4/mmm", "property": "magnetic ordering temperature, exchange couplings and magnons", "method": {"name": "r²SCAN linear response, with a classical Monte Carlo", "program": "The DFT code and UppASD 6.0.2"}, "notes": ["The spins are turned slightly, with all the electrons free to relax, and the energy is mapped on E = −Σ J e·e over pairs of unit vectors, so a positive J favours parallel spins.", "The Curie–Weiss temperature is much rougher than an ordering temperature, and can have the wrong sign where couplings compete.", "A coupling's neighbours are the number of such pairs that an atom of its first site has, on average.", "The values leave out spin–orbit coupling.", "The remaining notes are on the crystal's structure and ground state.", "r²SCAN can give a metal moments that are too large, or that the real one lacks, and can choose the wrong order."], "caution": "Some of these results are doubtful; see the notes after them.", "structure": {"cell": {"a": 3.013, "c": 4.099}, "sites": [["Ti", "1a", 0, 0, 0], ["Hg", "1d", 0.5, 0.5, 0.5]], "relaxed_in": "r²SCAN", "starting_structure": "a measured one from the Crystallography Open Database"}, "values": {"neel_temperature_K": 165, "mean_field_temperature_K": 344, "curie_weiss_temperature_K": 282, "model_keeps_the_order": true, "magnon_bandwidth_meV": 335, "fastest_magnon_speed_km_per_s": 5.8, "mean_spins_with_what_they_induce_μB": {"Ti": 1.2}, "chief_couplings": [{"pair": "Ti–Ti", "distance_Å": 3.01, "neighbours": 4, "spins": "parallel", "J_meV": 24.5}, {"pair": "Ti–Ti", "distance_Å": 4.1, "neighbours": 2, "spins": "opposed", "J_meV": 3.3}, {"pair": "Ti–Ti", "distance_Å": 4.26, "neighbours": 4, "spins": "parallel", "J_meV": -6.2}, {"pair": "Ti–Ti", "distance_Å": 5.09, "neighbours": 8, "spins": "opposed", "J_meV": -5.3}, {"pair": "Ti–Ti", "distance_Å": 5.91, "neighbours": 8, "spins": "opposed", "J_meV": 2.4}, {"pair": "Ti–Ti", "distance_Å": 6.03, "neighbours": 4, "spins": "parallel", "J_meV": 5.3}]}, "ground_state": {"method": "r²SCAN", "program": "dft", "energy_above_hull_meV_per_atom": 0, "magnetic_order": "antiferromagnetic"}, "notes_on_the_results": {"notes": ["In this calculation it is a metal.", "All of one atom's couplings add up to: Ti +89.0 meV. In such a sum each counts as positive where it favours this order. The model fades them out between 12 and 24 Å, and each sum is of the faded ones, though the chief couplings are given whole. Couplings that aren't listed change these sums markedly. In the model, parallel spins lie 8.0 meV per spin above this order, with the structure held.", "In the model this order is stable against every small turn, so no spiral, canting or other order lies lower. But the DFT code, with all the couplings that its k-mesh gives and none faded out, warned that the order is unstable. So it is doubtful that the order holds, though the model keeps it.", "Couplings that oppose this order cancel 52% of those that favour it. The Monte Carlo's figure is sensitive to errors in that share.", "The magnons are from linear spin-wave theory without anisotropy. The long waves' speed in the slowest direction couldn't be settled. The higher magnons would be broadened by the electrons' spin flips.", "The response is on a k-mesh of 1,152 points, with a smearing of 0.1 eV.", "A metal's distant couplings converge slowly. In our test on 142 metals of up to 16 atoms, by the force theorem, a k-mesh 1.5 times as fine, with the couplings faded out by 36 Å, changed the mean-field temperature by a median 1%. It changed those stiffnesses and magnon speeds that we would give as values by a median 3%, and one in ten by over 14%, and it reversed the order's stability against small turns in 9 of the metals."]}, "run_times": {"this_property": ["r²SCAN single point (4 atoms, 196 k-points, spin-polarised, light settings): 3 s on 4 vCPUs (AMD EPYC).", "r²SCAN single point with exchange couplings (4 atoms, 1,152 k-points, spin-polarised): 12 min on 4 vCPUs (Intel Xeon).", "UppASD, classical Heisenberg Monte Carlo temperature scan with the model's ground state and spin waves (2 spins and 1,538 couplings per cell, supercells of some thousands of spins): 5.2 min on 4 vCPUs (AMD EPYC).", "Together these used 69 vCPU-minutes."]}}